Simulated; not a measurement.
{"formula": "Ag3Al", "space_group": "Imm2", "property": "electric field gradients and quadrupole couplings", "method": {"name": "r²SCAN", "program": "dft", "known_error": "In our tests on 74 crystals, 83 quadrupole couplings of various elements lay typically 10% from the measured ones, and within 25% four times in five, though small ones can be far off."}, "notes": ["The gradients are for atoms at rest. Vzz is the tensor's principal value of largest size. A coupling is the size of eQVzz/h, for the isotope's tabulated quadrupole moment Q (Stone, IAEA, INDC(NDS)-0833, 2021). A site's number counts its element's sites in the structure's order."], "caution": "Some of these results are doubtful; see the notes after them.", "values": {"sites": {"Ag1": {"Vzz_1e21_V_per_m2": 1.27, "asymmetry": 0.91}, "Ag2": {"Vzz_1e21_V_per_m2": 1.44, "asymmetry": 0.71}, "Al": {"Vzz_1e21_V_per_m2": -0.47, "asymmetry": 0.29, "Vzz_axis": "along b", "isotope": "27Al", "quadrupole_coupling_size_MHz": 1.67, "highest_NQR_line_MHz": 0.492}}}, "structure": {"cell": {"a": 2.983, "b": 9.286, "c": 4.818}, "sites": [["Ag", "2a", 0, 0, 0], ["Ag", "4d", 0, 0.2389, 0.3881], ["Al", "2b", 0, 0.5, 0.0102]], "relaxed_in": "r²SCAN", "starting_structure": "a calculated one from the Alexandria database"}, "ground_state": {"method": "r²SCAN", "program": "dft", "energy_above_hull_meV_per_atom": 25, "magnetic_order": "none"}, "notes_on_the_results": {"notes": ["By Löwdin's projections, Al's p orbital along the axis of Vzz holds 0.98 electrons, and the two across it 0.88 each on average. These counts move charge from anions to cations, so they compare only between sites with like neighbours, and to about 0.03 electron. In our tests an imbalance of under 0.2 electron followed the gradient poorly.", "At Ag1 and Ag2, a coarser mesh of k-points may change the gradient by up to a quarter, or by 0.04 × 10²¹ V/m² where it is small.", "Where the asymmetry is near 1, Vzz's sign and axis say little.", "The remaining notes are on the crystal's structure and ground state.", "The crystal lies 25 meV per atom above another structure of this formula, one from the Materials Project in space group R3."]}, "run_times": {"this_property": ["r²SCAN single point with electric field gradients, 2 runs (4 atoms): 8 s (6,000 k-points) and 17 s (15,360 k-points) on 16 vCPUs (AMD EPYC).", "r²SCAN single point (4 atoms, 3,456 k-points): 82 s on 4 vCPUs (Intel Xeon).", "Together these used 12 vCPU-minutes."]}}